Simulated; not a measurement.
{"property": "binding of a point defect to a dislocation", "host": "Si", "host_structure": "diamond-cubic", "dislocation": "perfect screw dislocation", "burgers_vector": "1/2⟨110⟩, 3.85 Å long", "line": "⟨110⟩", "form": "glide set, reconstructed with a double period, which in r²SCAN lies 0.08 eV/Å above the lowest form found", "defect": "interstitial Mn", "series": ["Interstitials at the perfect screw dislocation (glide set) in Si, by defect", "Interstitial Mn at the dislocations of Si, by dislocation", "Interstitial Mn at the perfect screw dislocation (glide set) in diamond-cubic elements, by host"], "definition": "The defect's energy in the perfect crystal less that at its best place found at the core, each over the same cell without it, so that a positive value means attraction. The defect is defined by the atoms added and removed, and may take any shape. The main value has the Fermi level at the middle of each method's own gap, and on each side the charge that HSE06 makes stable there, among those found. The cores' own bands keep their filling.", "cell": "A periodic cell of 576 atoms, 15.4 Å long along the line, has two straight dislocations of opposite sign. Each lies 19 Å from the nearest other, and the cell was strained to cancel its mean stress, except along the line. They were begun undissociated, and the cell is too small for widely split partials. One dislocation takes the defect.", "method": "Plane-wave PAW DFT in our DFT code, at 0 K, with no vibrations or spin–orbit coupling. Every run has a cutoff of 330 eV (the middle of its fade, and below the program's default for many elements) and Gaussian smearing of 0.01 eV. r²SCAN relaxed the structures, at its own lattice. The values in HSE06 and a dielectric-dependent r²SCAN hybrid (8.5% exact exchange, which is 1/ε∞ in r²SCAN) are single points on those. Each supercell's energy follows our DFT code's search for lower electronic states, magnetic ones included. The reference is a perfect supercell of 576 atoms with the same length along the line. Forces are under 0.02 eV/Å, at the k-point (¼, ¼, ¼). Charged cells have Kumagai and Oba's correction, with r²SCAN's static permittivity (a mean of 11.7), and the two cells are aligned by the potential at the atoms farthest from the cores. A charge counts only where our own test finds its carriers bound to the defect, and not spread through the cell or along a core. A carrier that only a hybrid's own relaxation would trap is missed.", "search": "At the core the learned potential PET-OMat made 96 relaxations, from unlike hollows and other places and from random leaps. At each charge of the main search another learned potential relaxed 76 starts. In 128 more in all, the interstitial had changed places with a near atom. DFT relaxed 16 structures: the lowest of those, and at other charges its own lowest. The perfect crystal was searched likewise, with 3 in DFT.", "known_errors": "This kind of calculation missed its small check against measurements. In Si, r²SCAN binds neutral O 44% and neutral B 90% more strongly than measured, and neutral Au 53% more weakly, though measurements average over sites. A weaker check of sites, mostly against images of nitride alloys, passed with 9 of 10: in eight cases in GaN, AlN and diamond (four from one experiment) r²SCAN puts the solute on the observed side of the core, as its size alone would, and in GaN it picks the dislocation that gathers more Al, but not the one that gathers more Mg. Binding energies in other hosts, and the charge levels, are unchecked. In 15 repeats, a cell with 1.8 times the atoms changed r²SCAN's binding by 0.025 eV (3%) on average, and by up to 0.08 eV (20%) for a charged dopant in GaAs. In 5, a longer line changed it by 0.016 eV (1%) on average. In 29 random cases, two searches from different seeds, one twice as wide and neither with exchanges of atoms, gave main values within 0.05 eV in 25. For a vacancy and an interstitial in SiC they differed by 0.6 and 0.7 eV (19 and 66%). In 6 cases the energy at some charge differed by over 0.1 eV, so the other charges and the levels are less sure. On 67 bindings in 14 semiconductors, r²SCAN in VASP differed by 0.024 eV (2%) on average, and at most by 0.18 eV (43%), for Cu in InP. That leaves out five in which VASP ended in another spin state, and those in which it gave no value. In 58 tests of r²SCAN, PBEsol and RPBE on small cells, these settings gave forces within 0.5% of those at 600 eV with the default cores.", "doubts": ["Some of these results are doubtful; see the notes after them."], "charge": {"at_the_core": 1, "in_the_perfect_crystal": 1}, "binding_energy_eV": {"r²SCAN": 0.77, "HSE06": 1.02, "dielectric-dependent r²SCAN hybrid": 0.93}, "agreement": "All find attraction. They span 0.25 eV, or 28% of their mean size.", "by_charge": {"+3": {"r²SCAN at the core": "leaves holes in a band", "r²SCAN in the perfect crystal": "not calculated"}, "+2": {"r²SCAN at the core": "10 Si at 2.66–3.15 Å, 5.0 μB, but not stable while the clean core is neutral, so the core itself may hold these carriers", "r²SCAN in the perfect crystal": "10 Si at 2.46–2.77 Å, 5.0 μB"}, "+1": {"r²SCAN at the core": "7 Si at 2.48–3.08 Å, 4.0 μB", "r²SCAN in the perfect crystal": "10 Si at 2.42–2.80 Å, 4.0 μB", "binding_eV": {"r²SCAN": 0.77, "HSE06": 1.02}}, "0": {"r²SCAN at the core": "8 Si at 2.42–3.02 Å, 5.0 μB", "r²SCAN in the perfect crystal": "10 Si at 2.41–2.79 Å, 3.0 μB", "binding_eV": {"r²SCAN": 0.74, "HSE06": 1.14}}}, "charge_levels": {"about": "Transitions between the charges that count, in eV above the perfect crystal's valence edge, so with no shallow, hydrogen-like ones. HSE06 has only the charges that r²SCAN makes stable in or near its gap, at the core or in the crystal. The core's are given only within the window in which the clean core stays neutral, as judged by the clean array's bands and by opening a bond to trap two carriers.", "r²SCAN": {"crystal's_gap": 0.77, "in_the_perfect_crystal": {"+2/+1": 0.04, "+1/0": 0.47}, "window": [0.21, 0.57], "at_the_core": {"+1/0": 0.51}, "binding_eV_with_the_Fermi_level_at_the_window's_ends": [0.77, 0.74]}, "HSE06": {"crystal's_gap": 1.15, "in_the_perfect_crystal": {"+2/+1": 0.4, "+1/0": 0.99}, "window": [0.22, 0.95], "at_the_core": {"+1/0": 0.87}, "binding_eV_with_the_Fermi_level_at_the_window's_ends": [0.84, 1.1]}}, "by_place": {"about": "r²SCAN's binding at each unlike place that it relaxed, with the charge +1 there and in the perfect crystal.", "columns": ["x from the core's middle (Å)", "y", "the clean site's volume (% over the crystal's)", "nearest atoms", "binding (eV)"], "rows": [[0.8, -0.5, 4.7, "7 Si at 2.48–3.08 Å", 0.77], [0.2, 1.2, 3.4, "8 Si at 2.42–3.00 Å", 0.68], [0.7, 1.9, 2.9, "8 Si at 2.42–2.99 Å", 0.54], [-3.2, -2.0, 1.6, "9 Si at 2.51–3.02 Å", 0.31], [-4.0, -1.9, 1.0, "8 Si at 2.35–2.79 Å", 0.27]]}, "structures_in_r²SCAN": {"about": "Of the main states. Atoms are given in Å from the guest, with z along the line, and at the core y normal to {111}. The crystal's nearest neighbours are 2.36 Å apart. An interstitial's clean site is the six nearest atoms of the clean cell. A Löwdin charge depends on its basis, and suits only a comparison of the two places.", "clean_core": {"period_ang": 7.7, "in_7.70_ang_of_line": {"rings_of_3_4_5_or_7_atoms": {"5": 4, "7": 8}, "atoms_without_their_four_usual_neighbours": {}}, "shortest_and_longest_bonds_ang": {"Si–Si": [2.29, 2.52]}, "least_and_greatest_bond_angle_deg": [92, 126]}, "at_the_core": {"ang_from_the_core's_middle": 1.0, "clean_site's_Voronoi_volume_percent_over_the_crystal's": 4.7, "electron's_potential_energy_at_the_clean_site_over_the_far_atoms'_eV": -0.14, "nearest_atoms": "7 Si at 2.48–3.08 Å", "host_atoms_that_moved_over_0.3_bonds": 0, "Lowdin_charge_e": 0.97, "moment_added_to_the_cell_muB": 4.0, "guest's_Hirshfeld_moment_muB": 3.93, "charge_correction_eV": 0.06, "atoms": ["Mn 0.00 0.00 0.00", "Si -1.60 1.08 1.56", "Si -1.57 1.11 -1.57", "Si 1.97 0.87 -1.72", "Si -0.16 -2.18 1.69", "Si -0.01 0.02 2.83", "Si -0.04 -0.04 -2.84", "Si 3.07 0.07 0.26", "Si 0.97 -2.96 -0.29", "Si 2.10 0.91 2.34", "Si -0.14 -2.33 -2.36", "Si 1.92 3.20 -1.04", "Si -2.35 -2.95 1.02", "Si 3.21 -2.27 -0.03", "Si -1.48 3.39 1.53", "Si -3.70 0.18 -1.55", "Si 0.77 4.02 1.01", "Si -3.51 -2.15 -1.03"]}, "in_the_perfect_crystal": {"nearest_atoms": "10 Si at 2.42–2.80 Å", "host_atoms_that_moved_over_0.3_bonds": 0, "Lowdin_charge_e": 0.8, "moment_added_to_the_cell_muB": 4.0, "guest's_Hirshfeld_moment_muB": 3.27, "charge_correction_eV": 0.07, "atoms": ["Mn 0.00 0.00 0.00", "Si -1.14 0.81 1.98", "Si 2.30 0.85 0.06", "Si -1.20 0.85 -1.96", "Si -0.03 -2.45 0.06", "Si 1.10 1.57 -1.90", "Si -1.12 -1.56 -1.90", "Si 2.20 -1.56 0.02", "Si -2.28 1.61 0.01", "Si -1.15 -1.61 1.98", "Si 1.13 1.62 1.98"]}}, "notes_on_the_results": {"doubts": ["With the guest taken out again, the dislocation relaxed up to 0.46 eV below the clean cell in r²SCAN. In every method such a fall is taken off the binding of each state whose core has changed in that way, which the main one's hasn't. A state that is only about halfway there is unsure by the whole fall, and a level includes any difference between its two charges' falls."]}, "run_times": ["r²SCAN relaxation of the host alone in the dipole's cell, with a search for lower electronic states, in our DFT code (576 atoms): 301 s on 32 vCPUs (AMD EPYC).", "a search of a defect's sites and shapes, with the learned potential PET-OMat, 2 runs (576 atoms): 254 to 598 s each on 16 vCPUs (AMD EPYC).", "r²SCAN relaxation of the defect in the dipole's cell, with a search for lower electronic states, in our DFT code, 16 runs (577 atoms): 47 to 75 s each on one H100.", "relaxations with a learned potential, and not DFT, 16 runs (577 atoms): 2 to 29 s each on one shared H100.", "r²SCAN relaxation of the host after the guest has left, in the dipole's cell, with a search for lower electronic states, in our DFT code, 3 runs (576 atoms): 25 to 26 s each on one H100.", "HSE06 single point of the defect in the dipole's cell, with a search for lower electronic states, in our DFT code, 3 runs (577 atoms): 62 to 68 s each on one H100.", "HSE06 single point of the host alone in the dipole's cell, with a search for lower electronic states, in our DFT code (576 atoms): 44 s on one H200.", "r²SCAN relaxation of carriers that the clean core traps, in the dipole's cell, with a search for lower electronic states, in our DFT code, 2 runs (576 atoms): 362 to 719 s each on 32 vCPUs (AMD EPYC).", "dielectric-dependent r²SCAN hybrid single point of the defect in the dipole's cell, with a search for lower electronic states, in our DFT code (577 atoms): 75 s on one H100.", "dielectric-dependent r²SCAN hybrid single point of the host alone in the dipole's cell, with a search for lower electronic states, in our DFT code (576 atoms): 59 s on one H200.", "r²SCAN relaxation of the host alone in the perfect supercell, with a search for lower electronic states, in our DFT code (576 atoms): 321 s on 32 vCPUs (AMD EPYC).", "r²SCAN relaxation of the defect in the perfect supercell, with a search for lower electronic states, in our DFT code, 3 runs (577 atoms): 62 to 88 s each on one H100.", "HSE06 single point of the defect in the perfect supercell, with a search for lower electronic states, in our DFT code, 3 runs (577 atoms): 109 to 191 s each on one H100.", "HSE06 single point of the host alone in the perfect supercell, with a search for lower electronic states, in our DFT code (576 atoms): 47 s on one H100.", "dielectric-dependent r²SCAN hybrid single point of the defect in the perfect supercell, with a search for lower electronic states, in our DFT code (577 atoms): 173 s on one H100.", "dielectric-dependent r²SCAN hybrid single point of the host alone in the perfect supercell, with a search for lower electronic states, in our DFT code (576 atoms): 56 s on one H200."]}